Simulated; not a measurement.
{"formula": "Sr2DyCu2GaO7", "space_group": "Ima2", "property": "band gap and magnetic moments under pressure", "method": {"name": "r²SCAN, from cells of slightly less and more volume with the shape and atoms relaxed, at 0 K", "program": "our DFT code", "known_error": "In our tests of r²SCAN on nine mostly stiff crystals without moments, the gap's dE/d ln V was on average 1.0 eV from the measured one and its dE/dP 7 meV per GPa, though a soft crystal's error per GPa can be many times that, and those tests say nothing of a magnet's slopes; none of those tests used our PAW files with 4f in the core."}, "notes": ["With 4f held in the core, the band edges are those of the other electrons, and the real crystal may have a 4f level between them.", "The remaining notes are on the crystal's structure and ground state.", "Dy is calculated as trivalent, with its 4f electrons held in the core, so their moment and levels are left out. Its PAW file is pslibrary's, regenerated with an added f projector that was set by agreement with VASP.", "A non-collinear magnetic order, of which none was calculated, may be lower.", "r²SCAN can choose the wrong magnetic order, or give one to a crystal that really has none."], "caution": "Some of these results are doubtful; see the notes after them.", "values": {"gap_slope_with_pressure_meV_per_GPa": 0.6, "gap_slope_with_log_volume_eV": -0.08, "least_direct_gap_slope_with_log_volume_eV": -0.41, "log_moment_slope_with_log_volume": 0.22, "hydrostatic_bulk_modulus_GPa": 124}, "structure": {"cell": {"a": 22.895, "b": 5.457, "c": 5.366}, "sites": [["Sr", "8c", 0.1507, 0.0151, 0], ["Dy", "4a", 0, 0, 0.0025], ["Cu", "8c", 0.0709, 0.5007, 0.0029], ["Ga", "4b", 0.25, 0.5699, 0.9598], ["O", "4b", 0.25, 0.6165, 0.6093], ["O", "8c", 0.0618, 0.2462, 0.2494], ["O", "8c", 0.0641, 0.753, 0.7561], ["O", "8c", 0.176, 0.0411, 0.5239]], "relaxed_in": "r²SCAN", "starting_structure": "a calculated one from the Materials Project"}, "ground_state": {"method": "r²SCAN", "program": "our DFT code", "energy_above_hull_meV_per_atom": 0, "band_gap_eV": 0.47, "magnetic_order_without_4f_moments": "antiferromagnetic"}, "notes_on_the_results": {"notes": ["With 2% less and more volume (steps of 0.02 in ln V), and the shape and atoms relaxed, in the same magnetic order, the pressure changes by +2.65 and −2.33 GPa, which is a bulk modulus of 124 GPa. Each 1% of volume changes a by 0.47%, b by 0.28% and c by 0.25%.", "The r²SCAN gap changes by +4 meV when squeezed and by +1 meV when stretched, so dE/d ln V is −0.08 eV and dE/dP is 0.6 meV per GPa. The two sides differ, so that slope is rough.", "The least direct gap changes by +8 meV when squeezed and by −9 meV when stretched, so its dE/d ln V is −0.41 eV and its dE/dP is 3.3 meV per GPa.", "The integral of the spin density's size, which is 0.11 μB per atom, changes by −0.44% when squeezed and by +0.45% when stretched, so d ln m/d ln V is 0.22.", "A slope of under 1 eV in the volume is within the method's error, so even its sign is unsure.", "The remaining notes are on the crystal's structure and ground state.", "Without a U, the gap in r²SCAN of a compound with moments on an open d shell can be several times too narrow."]}, "run_times": {"this_property": ["Our DFT code, r²SCAN relaxation in a fixed cell, 6 runs (26 atoms, 147 k-points, spin-polarised): from 85 s (4 steps) to 3.3 min (5 steps) on 16 vCPUs (AMD EPYC), summing to 14 min.", "Our DFT code, r²SCAN single point with band energies, 3 runs (26 atoms, 147 k-points, bands at 43 k-points, spin-polarised): 43 to 69 s each on 16 vCPUs (AMD EPYC), summing to 3.0 min.", "Together these used 4.7 vCPU-hours."]}}